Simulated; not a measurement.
{"subject": "2H-WSe₂ with S on 2.08% of the Se sites (6.7×10²⁰ cm⁻³)", "series": ["Dopants on 2.08% of the Se sites of 2H-WSe₂ (6.7×10²⁰ cm⁻³)", "S on Se in 2H-WSe₂"], "host": {"name": "2H-WSe₂", "space_group": "P6_3/mmc", "conventional_vectors_ang": {"a": [3.3, 0.0, 0.0], "b": [-1.65, 2.858, 0.0], "c": [0.0, 0.0, 13.151]}, "about": "Its lattice was relaxed beforehand in our DFT code, with r²SCAN+rVV10. It's the bulk layered crystal, and not a monolayer. Where the cell has several layers, only one holds a dopant.", "conduction_edge_at": "0.54 of the way from Γ to K", "valence_edge_at": "Γ"}, "cell": {"about": "One neutral dopant in a periodic cell with the undoped lattice, so the dopants form an ordered array, all of them substitutional, with no pairs, clusters or compensating defects. It doesn't show whether so much can be dissolved, or how much of it would be active in a real sample. In particular, one neutral dopant can't form a negative DX centre by taking another's electron.", "formula": "W24Se47S", "nearest_dopants_apart_ang": 11.4, "vectors_ang": [[-9.9, -5.716, 0.0], [-9.9, 5.716, 0.0], [0.0, 0.0, -13.151]]}, "structure": {"method": "r²SCAN+rVV10 in VASP 6.6.1 (our patched build), on a k-mesh of 3×3×3, through Γ, with our own optimiser. PBEsol first relaxed 6 starts with no symmetry in a cell of 72 atoms: the dopant on its site, with its neighbours moved out or in, with a bond broken in either of two ways, and shaken. r²SCAN+rVV10 then relaxed the lowest few there, each with the symmetry that it nearly had, and the best once more with no symmetry and a bond stretched. A form with less symmetry is taken only if it's lower by about 0.03 eV. In r²SCAN+rVV10, a dopant whose valence differs from the replaced atom's began with a moment, and unless one is given lost it, or was lower without it. A hybrid's own relaxation, which wasn't run, might trap a carrier that this leaves free.", "site": "Se site, beside 3 W", "point_group": "3m", "keeps_the_site's_symmetry": true, "dopant's_move_ang": 0.17, "bonds_ang": ["W 2.411", "W 2.411", "W 2.411"], "the_replaced_atom's_bonds_ang": ["W 2.533", "W 2.533", "W 2.533"], "atoms_near_the_dopant_ang": ["S 0.000 0.000 0.000", "W -1.627 -0.939 1.511", "W 0.000 1.879 1.511", "W 1.627 -0.939 1.511", "Se 0.000 0.000 3.214", "Se -3.282 -0.001 -0.166", "Se 1.641 -2.842 -0.166", "Se -1.642 -2.842 -0.166", "Se 1.640 2.843 -0.166", "Se -1.640 2.843 -0.166", "Se 3.282 -0.001 -0.166", "Se -1.647 -0.951 -3.402", "Se 0.000 1.902 -3.402", "Se 1.647 -0.951 -3.402", "W 0.000 -3.810 1.501", "W 3.300 1.905 1.501", "W -3.300 1.905 1.501"]}, "lattice_strain": {"method": "r²SCAN+rVV10 in VASP 6.6.1 (our patched build): the doped cell's stress, less the undoped cell's and corrected for the plane waves' cutoff and the forces left on its atoms, over the host's stiffness. This is the strain that would free the cell, to first order, averaged over the dopant's orientations. It includes the free carriers' own effect. The bands below are at the undoped lattice, and the gap's further change is the undoped host's under this strain, in r²SCAN+rVV10.", "known_error": "Against measured lattices, for 17 dopants in Si, Ge, diamond, GaAs, GaSb and two oxides, the median error in the strain over the dopants' density was 0.25 Å³, or 9%, with every sign right, which passed our check. In those oxides, Nb's in SrTiO₃ was 1% too large, and Sn's in In₂O₃ 37% too small. It has no layered host.", "mean_linear_strain_percent": -0.078, "by_axis_percent": {"across c": -0.089, "along c": -0.055}, "linear_strain_over_the_dopants'_density_ang3": -1.15, "gap's_further_change_eV": -0.002}, "bands": {"method": "Each method is a self-consistent run in VASP 6.6.1 (our patched build) on the structure above, with a Gaussian smearing of 0.08 eV and no spin–orbit coupling. Our own script unfolds its orbitals by projecting them on the host's Bloch states. A doped cell's band edge is where most of the weight of the host's edge state has gone, so the dopant's own states may lie in the gap beyond it. Where the dopant splits degenerate states, an edge or valley is the mean of those that fold onto one k-point of the cell. Changes are from the same cell with no dopant, and an edge's own shift is against the mean potential at the cores of the host's atoms beyond the dopant's neighbours. A share on an atom is that of the weight within all the atoms' spheres. Carriers count as free where over half of their orbital (or 35%, if that gives a whole number of them) lies on the host's few states nearest the edge, or nearly all on its nearest dozen, and the edge itself holds some. Two filled orbitals that share one such state evenly count as one. The plane waves reach 330 eV, with the PAW files S_GW, Se_GW and W_sv. The array folds host states near the conduction edge onto each other, and the dopant's self-consistent potential mixes them. The scattering potential is the root-mean-square matrix element between those that first become nearly level, about 0.01 eV from the edge and 0.64 Å⁻¹ apart, times the cell's volume. Where a second band is nearly level at the same wavevector, the mean includes the element with it too, which may be zero by symmetry. In the Born approximation the rate of scattering between them goes as its square. It isn't a mobility, and says nothing of scattering between other states. It's left out where the dopant mixes them strongly with further levels.", "known_error": "For 11 isovalent dopants in tetrahedral hosts and In₂O₃, HSE06's change of gap, with the lattice free, always had the measured sign, and a median error of 0.02 eV, or 18% (15 to 34% in the meta-GGAs). It missed our check on the differences between one host's dopants. In our tests on F in ZnO and Al in Si, a cutoff of 620 eV with finer grids moved the meta-GGAs' change of gap, Fermi level and mass by at most 1%. For Al in 54 atoms of Si, a finer k-mesh moved HSE06's by 3%, 1% and under 1%. The array's shape matters. For 147 dopants in two shapes of cell, scaled to one concentration, r²SCAN's change of gap differed by a median of 0.012 eV (28% of it), and for one in ten by over 0.04 eV, or more than its own size.", "HSE06, a screened hybrid": {"k_mesh": "2×2×2, shifted off Γ", "spin": "It was run without spin.", "outcome": "It gives no free carriers.", "undoped_gap_eV": 1.497, "gap_change_eV": 0.003, "conduction_edge": {"shift_eV": 0.009, "weight_kept_percent": 100, "on_the_dopant_percent": 0.4}, "valence_edge": {"shift_eV": 0.006, "weight_kept_percent": 100, "on_the_dopant_percent": 0.7}, "gap_between_the_cell's_filled_and_empty_bands_at_the_k_points_run_eV": 1.499, "next_valleys": [{"band": "conduction", "at": "0.25 of the way from K to H", "from_the_edge_when_undoped_eV": 0.256, "change_eV": -0.02}, {"band": "valence", "at": "K", "from_the_edge_when_undoped_eV": 0.19, "change_eV": 0.012}], "conduction_band_at_the_level_that_one_electron_for_each_dopant_would_reach": {"slope_over_the_undoped_band's": 0.99, "with_only_the_seven_nearest_put_down_to_the_array": 0.99, "with_the_array's_own_slowing": 0.99, "weight_kept_percent": 100, "on_the_dopant_percent": 0.4, "on_the_replaced_atom_when_undoped_percent": 0.5}, "scattering_potential_for_electrons_eV_ang3": 6.0}, "r²SCAN, a meta-GGA": {"k_mesh": "5×5×5, through Γ", "spin": "It was run without spin.", "outcome": "It gives no free carriers.", "undoped_gap_eV": 1.136, "gap_change_eV": 0.001, "conduction_edge": {"shift_eV": 0.008, "weight_kept_percent": 100, "on_the_dopant_percent": 0.5}, "valence_edge": {"shift_eV": 0.006, "weight_kept_percent": 100, "on_the_dopant_percent": 0.7}, "gap_between_the_cell's_filled_and_empty_bands_at_the_k_points_run_eV": 1.137, "next_valleys": [{"band": "conduction", "at": "0.25 of the way from K to H", "from_the_edge_when_undoped_eV": 0.255, "change_eV": -0.018}, {"band": "valence", "at": "K", "from_the_edge_when_undoped_eV": 0.225, "change_eV": 0.013}], "conduction_band_at_the_level_that_one_electron_for_each_dopant_would_reach": {"slope_over_the_undoped_band's": 0.99, "with_only_the_seven_nearest_put_down_to_the_array": 0.99, "with_the_array's_own_slowing": 0.99, "weight_kept_percent": 99, "on_the_dopant_percent": 0.3, "on_the_replaced_atom_when_undoped_percent": 0.5}, "scattering_potential_for_electrons_eV_ang3": 6.0}, "TASK, a meta-GGA made for band gaps": {"k_mesh": "5×5×5, through Γ", "spin": "It was run without spin.", "outcome": "It gives no free carriers.", "undoped_gap_eV": 1.395, "gap_change_eV": 0.001, "conduction_edge": {"shift_eV": 0.007, "weight_kept_percent": 99, "on_the_dopant_percent": 0.4}, "valence_edge": {"shift_eV": 0.007, "weight_kept_percent": 100, "on_the_dopant_percent": 0.7}, "gap_between_the_cell's_filled_and_empty_bands_at_the_k_points_run_eV": 1.393, "next_valleys": [{"band": "conduction", "at": "0.25 of the way from K to H", "from_the_edge_when_undoped_eV": 0.096, "change_eV": -0.009}, {"band": "valence", "at": "K", "from_the_edge_when_undoped_eV": 0.222, "change_eV": 0.013}], "conduction_band_at_the_level_that_one_electron_for_each_dopant_would_reach": {"slope_over_the_undoped_band's": 0.99, "with_only_the_seven_nearest_put_down_to_the_array": 0.99, "with_the_array's_own_slowing": 0.99, "weight_kept_percent": 99, "on_the_dopant_percent": 0.3, "on_the_replaced_atom_when_undoped_percent": 0.5}, "scattering_potential_for_electrons_eV_ang3": 8.0}, "LAK, a meta-GGA made for gaps and bonding": {"k_mesh": "5×5×5, through Γ", "spin": "It was run without spin.", "outcome": "It gives no free carriers.", "undoped_gap_eV": 1.201, "gap_change_eV": 0.0, "conduction_edge": {"shift_eV": 0.007, "weight_kept_percent": 100, "on_the_dopant_percent": 0.5}, "valence_edge": {"shift_eV": 0.007, "weight_kept_percent": 100, "on_the_dopant_percent": 0.7}, "gap_between_the_cell's_filled_and_empty_bands_at_the_k_points_run_eV": 1.2, "next_valleys": [{"band": "conduction", "at": "0.25 of the way from K to H", "from_the_edge_when_undoped_eV": 0.262, "change_eV": -0.018}, {"band": "valence", "at": "K", "from_the_edge_when_undoped_eV": 0.222, "change_eV": 0.013}], "conduction_band_at_the_level_that_one_electron_for_each_dopant_would_reach": {"slope_over_the_undoped_band's": 0.99, "with_only_the_seven_nearest_put_down_to_the_array": 0.99, "with_the_array's_own_slowing": 0.99, "weight_kept_percent": 100, "on_the_dopant_percent": 0.4, "on_the_replaced_atom_when_undoped_percent": 0.5}, "scattering_potential_for_electrons_eV_ang3": 6.0}, "agreement": "The methods agree on the number of free carriers. At the undoped lattice the gap changes by no more than 0.01 eV in HSE06, r²SCAN, TASK and LAK."}, "run_times": ["PBEsol relaxation of a doped cell in VASP, 6 runs (72 atoms): 463 to 1,606 s each on 8 vCPUs (AMD EPYC, Intel Xeon).", "r²SCAN+rVV10 relaxation of a doped cell in VASP, 2 runs (72 atoms): 965 to 1,804 s each on 32 vCPUs (AMD EPYC, Intel Xeon).", "r²SCAN+rVV10 stress of the doped cell in VASP (72 atoms): 1,691 s on 32 vCPUs (AMD EPYC).", "r²SCAN+rVV10 stress of the undoped cell in VASP (72 atoms): 1,386 s on 32 vCPUs (AMD EPYC).", "r²SCAN bands of the doped cell in VASP (72 atoms): 1,410 s on 32 vCPUs (AMD EPYC).", "r²SCAN bands of the undoped cell in VASP (72 atoms): 842 s on 32 vCPUs (AMD EPYC).", "TASK bands of the doped cell in VASP (72 atoms): 1,405 s on 32 vCPUs (AMD EPYC).", "TASK bands of the undoped cell in VASP (72 atoms): 864 s on 32 vCPUs (AMD EPYC).", "LAK bands of the doped cell in VASP (72 atoms): 1,164 s on 32 vCPUs (AMD EPYC).", "LAK bands of the undoped cell in VASP (72 atoms): 1,187 s on 32 vCPUs (AMD EPYC).", "HSE06 bands of the doped cell in VASP (72 atoms): 5,098 s on 32 vCPUs (Intel Xeon).", "HSE06 bands of the undoped cell in VASP (72 atoms): 7,902 s on 32 vCPUs (AMD EPYC)."]}